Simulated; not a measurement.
{"formula": "SrCaNiWO6", "space_group": "Pc", "property": "electronic permittivity and Born charges", "method": {"name": "HSE06 perturbation theory, with the ions held, on the structure from r²SCAN+U (U = 2.4 eV on Ni and 3 eV on W), in its magnetic order", "program": "dft", "known_error": "In our tests of HSE06 on 15 magnetic insulators, beside four in which it gave no value or didn't finish, the electronic permittivity was typically 6% from the measured one, and no crystal's mean error was much over 10%, except in two compounds of Eu, whose values were 20 and 51% too high."}, "notes": ["The indices and the reflectance, at normal incidence, hold well below the gap and above the vibrations, and the polarisability is by Clausius and Mossotti's relation. A single permittivity is a mean over directions, and the single index and the reflectance follow from the mean electronic permittivity. The principal indices are listed lowest first, and the birefringence is their spread.", "Tensors have x along a and y in the plane of a and b, and a Born tensor is that of the atom at its site's listed position, with a row for each direction of the field. An element's sites are numbered in the structure's order.", "The structure's stability wasn't tested in HSE06.", "The values leave out spin–orbit coupling.", "The remaining notes are on the crystal's structure and ground state.", "In our tests on oxides of divalent Mn or Ni, the gap in r²SCAN with a U was mostly too narrow, by up to 1.8 eV.", "With spin–orbit coupling a gap in r²SCAN+U is usually too narrow, so it needn't be nearer the real one than the gap without.", "r²SCAN+U can choose the wrong magnetic order, or give one to a crystal that really has none."], "caution": "Some of these results are doubtful; see the notes after them.", "structure": {"cell": {"a": 5.502, "b": 5.567, "c": 9.533, "beta": 125.19}, "sites": [["Sr", "2a", 0, 0.2231, 0], ["Ca", "2a", 0.4825, 0.2964, 0.497], ["Ni", "2a", 0.2444, 0.2474, 0.7492], ["W", "2a", 0.7458, 0.2488, 0.2504], ["O", "2a", 0.0674, 0.0519, 0.2906], ["O", "2a", 0.4443, 0.462, 0.2193], ["O", "2a", 0.5091, 0.0318, 0.7074], ["O", "2a", 0.5632, 0.2711, 0.009], ["O", "2a", 0.9023, 0.2364, 0.49], ["O", "2a", 0.9916, 0.4806, 0.7847]], "relaxed_in": "r²SCAN+U (U = 2.4 eV on Ni and 3 eV on W)", "starting_structure": "a calculated one from the Alexandria database"}, "values": {"electronic_permittivity": 4.37, "refractive_index": 2.09, "principal_refractive_indices": [2.083, 2.091, 2.095], "birefringence": 0.012, "reflectance_below_the_gap": 0.124, "electronic_polarisability_Å3_per_formula_unit": 15.1, "electronic_permittivity_tensor": [[4.37, 0, 0.03], [0, 4.37, 0], [0.03, 0, 4.36]], "born_charges_e": [{"site": "Sr", "mean": 2.54, "tensor": [[2.58, 0.11, 0.07], [0.14, 2.52, 0.04], [-0.06, 0.1, 2.52]]}, {"site": "Ca", "mean": 2.5, "tensor": [[2.54, 0.12, 0.14], [0.15, 2.48, 0.07], [-0.08, 0.18, 2.48]]}, {"site": "Ni", "mean": 2.58, "tensor": [[2.57, 0.14, -0.2], [-0.12, 2.59, 0.01], [0.17, 0.04, 2.58]]}, {"site": "W", "mean": 7.44, "tensor": [[7.44, 0.23, 0.27], [-0.03, 7.42, -0.11], [-0.11, -0.08, 7.45]]}, {"site": "O1", "mean": -2.49, "tensor": [[-3.22, 1.05, -0.28], [1.22, -2.55, 0.26], [-0.25, 0.15, -1.69]]}, {"site": "O2", "mean": -2.5, "tensor": [[-3.16, 1.17, -0.24], [1.18, -2.63, 0.2], [-0.23, 0.12, -1.73]]}, {"site": "O3", "mean": -2.52, "tensor": [[-2.48, 1.22, -0.32], [1.15, -3.36, 0.4], [-0.23, 0.28, -1.71]]}, {"site": "O4", "mean": -2.51, "tensor": [[-1.81, -0.02, 0.37], [0.05, -1.62, 0.14], [0.42, 0.26, -4.11]]}, {"site": "O5", "mean": -2.5, "tensor": [[-1.82, 0.03, 0.43], [0.09, -1.65, 0.12], [0.59, 0.11, -4.04]]}, {"site": "O6", "mean": -2.53, "tensor": [[-2.64, 1.19, -0.24], [1.19, -3.21, 0.35], [-0.23, 0.3, -1.75]]}]}, "ground_state": {"method": "r²SCAN+U", "program": "dft", "energy_above_hull_meV_per_atom": 12, "magnetic_order": "antiferromagnetic"}, "notes_on_the_results": {"notes": ["Those differ slightly, which adds to the error of any difference between the runs, and can by itself fail a check.", "The field's k-mesh was a little too coarse. So HSE06's response is corrected by half of the change that PBEsol+U shows from that mesh to a converged one, since HSE06's electronic permittivity changed by about that share in our tests. Uncorrected, the mean electronic permittivity is 4.34.", "The remaining notes are on the crystal's structure and ground state.", "The ground state's band edges weren't searched for again with spin–orbit coupling, so its gap with that may be too wide."]}, "run_times": {"this_property": ["HSE06 single point (40 atoms, 9 k-points, spin-polarised): 2.0 min on 16 vCPUs (Intel Xeon).", "HSE06 DFPT permittivity and Born charges with their ground state (40 atoms, 9 k-points, spin-polarised): 46 min on 32 vCPUs (Intel Xeon).", "PBEsol+U single point (40 atoms, 16 k-points, spin-polarised): 42 s on 4 vCPUs (Intel Xeon).", "PBEsol+U single point (40 atoms, 80 k-points, spin-polarised): 71 s on 16 vCPUs (Intel Xeon).", "PBEsol+U single point with band energies, 2 runs (40 atoms, 80 k-points, spin-polarised): 2.5 min (bands at 31 k-points) and 3.8 min (bands at 73 k-points) on 16 vCPUs (Intel Xeon).", "PBEsol+U DFPT permittivity and Born charges with their ground state (40 atoms, 9 k-points, spin-polarised): 4.3 min on 16 vCPUs (Intel Xeon).", "PBEsol+U DFPT permittivity and Born charges with their ground state (40 atoms, 16 k-points, further k-points of its own for the field's response, spin-polarised): 2.0 min on 16 vCPUs (Intel Xeon).", "Together these used 29 vCPU-hours."]}}